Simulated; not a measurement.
{"fragment": "CH2C(O)CHC(CH)O", "formula": "C5H4O2", "face": "Pt(111)", "about": "Part of a network of reactions for the thermal atomic layer deposition of Pt on itself. The slab was cut from the crystal at rev-vdW-DF2's lattice (a = 3.954 Å), and is 6.8 Å thick, with its lowest 50% of atoms held. In rev-vdW-DF2's tests of this slab with Cl, CO and an adatom, a finer k-mesh than the energies' moved an energy of adsorption by up to 0.02 eV (1.5%), a wider cell (where the site was the same) by 0.03 eV (1.7%), and more held layers by 0.04 eV (2.7%), where the percentages are of those energies' mean size.", "method": "Plane-wave PAW DFT. rev-vdW-DF2 made the structures and vibrations, from starts that learned potentials proposed, and r²SCAN+rVV10, optB88-vdW and RPBE are single points on those structures. optB88-vdW is close kin to rev-vdW-DF2, so their agreement shows little, and RPBE has no dispersion, so it binds large fragments too weakly. A star marks what is adsorbed. Each fragment is alone in its cell on a clean face, where a film that grows is crowded and rough. Energies are electronic, with no zero-point energy unless they say so. The slab is Pt76, with its lowest 38 atoms held, in a cell of 1.29 nm² by 25 Å, with a dipole correction. Its k-mesh is 2×2 shifted for structures and 3×3 shifted for energies, which are extrapolated from a Gaussian smearing of 0.2 eV. Each energy had a search for lower electronic states. rev-vdW-DF2's also tested for a magnet, and the other methods have spin only where it found one. Free molecules and solids were relaxed in rev-vdW-DF2 too, in cells and meshes of their own, and each method has one cutoff for them and the slab. Atoms count as bonded within 1.22 times the sum of their covalent radii plus 0.1 Å, and hollows of different stacking aren't told apart. Wavenumbers are with the slab held still, so by the reduced mass the stretch of a bond to one of its atoms is too low, by up to about half where that atom is much the lighter.", "search": "The learned potential PET-MAD relaxed 112 starts, which were made by docking it at random sites. It then tried 96 changes to the lowest. Another learned potential relaxed 144 more starts. DFT relaxed 4 of the proposed structures.", "known_errors": ["Against 9 binding energies of H, O and small molecules on Ru, Rh and Ir, derived from measurements, the mean absolute error was 0.33 eV (29% of the mean size) in rev-vdW-DF2, 0.49 (43%) in r²SCAN+rVV10, 0.33 (29%) in optB88-vdW and 0.29 (25%) in RPBE. In rev-vdW-DF2, all of them were too strong. RPBE's error is mostly that of NH₃ and two alkanes, which it binds too weakly or not at all. In rev-vdW-DF2, 7 differences between them of over 0.2 eV (0.61 on average) were 25% off, and 100% had the right sign. So rev-vdW-DF2 missed our pass mark (0.2 eV and 25%, with differences under 50% off and 85% right in sign). Trends between faces are barely tested. No measured case had a halogen, a precursor or a large ligand, or was on Mo or a compound.", "A random 75 early fragments were searched again, about three times as hard and from another seed. In rev-vdW-DF2 that found a state over 0.1 eV lower (3% of a mean formation energy) in 6 of them, by at most 0.8 eV. The larger ones among them had had about 50 to 65 starts on PET-MAD, where later ones have 112."], "first_starts_that_became_something_else_on_PET-MAD": {"cyclo[C(O)CH2CHC(O)CH]*": 5, "cyclo[C(CH2)CHC(O)CHO]*": 5, "cyclo[C(O)CH(C(CH)(O))CH2]*": 4, "CH2C(O)CHCHCO*": 3, "others": 4}, "formation_energy_eV": {"reaction": "5 CH4(g) + 2 H2O(g) → CH2C(O)CHC(CH)O* + 10 H2(g)", "rev-vdW-DF2": 6.02, "r²SCAN+rVV10": 6.42, "optB88-vdW": 5.97, "RPBE": 8.37, "range": "2.40 eV, 36% of their mean size (0.45 eV without RPBE)", "signs": "agree"}, "in_rev-vdW-DF2": {"bonded": "C to 2 Pt; C to 1 Pt (×2); O to 1 Pt", "bonds_to_the_slab_Å": {"C1–Pt(s)": [2.06, 2.07], "C5–Pt(s)": [2.09], "C8–Pt(s)": [2.12], "O11–Pt(s)": [2.13]}, "own_bonds_Å": {"C1–C3": 1.49, "C3–O4": 1.22, "C3–C5": 1.52, "C5–C7": 1.49, "C7–C8": 1.46, "C7–O11": 1.29}, "bader_charge_e": -0.36, "bader_charges_e": {"C1": -0.17, "C3": 0.97, "O4": -1.04, "C5": -0.08, "C7": 0.76, "C8": -0.07, "O11": -1.03}, "work_function_eV": {"clean": 5.95, "with_it": 5.95}, "d_band_centre_of_the_bonded_atoms_when_clean_eV": -2.18, "largest_move_of_a_slab_atom_Å": 0.18, "wavenumbers_cm-1": "52 85 127 199 265 308 322 355 418 442 461 573 611 662 696 780 819 857 878 930 988 1012 1128 1169 1210 1231 1331 1423 1636 2962 2991 3009 3088", "poses_and_their_eV_above_it_on_the_structures_mesh": [["C to 2 Pt; C to 1 Pt (×2); O to 1 Pt", 0.0], ["C to 2 Pt; C to 1 Pt (×2); O to 1 Pt", 0.29], ["C to 2 Pt; C to 1 Pt (×3); O to 1 Pt (×2)", 0.55], ["C to 2 Pt; C to 1 Pt (×3); O to 1 Pt", 0.57]], "structure_Å": "C1 0.00 0.00 1.68; H2 -0.35 -0.88 2.24; C3 0.33 1.11 2.62; O4 0.13 0.98 3.82; C5 0.90 2.42 2.10; H6 1.89 2.62 2.53; C7 0.03 3.62 2.18; C8 -1.42 3.52 2.24; H9 -1.91 4.44 2.59; H10 -1.84 2.61 2.67; O11 0.60 4.79 2.13; Pt(s) -1.23 0.62 0.14; Pt(s) 1.34 -0.44 0.18; Pt(s) 1.09 2.36 0.01; Pt(s) -1.60 3.43 0.13; Pt(s) 0.72 5.17 0.04"}, "run_times": ["a search for a fragment's poses with the learned potential PET-MAD (87 atoms): 988 s on 16 vCPUs (Intel Xeon).", "relaxations with a learned potential, and not DFT (87 atoms): 26 s on one shared H100.", "rev-vdW-DF2 relaxation of a slab, 5 runs (76 to 87 atoms): 73 to 399 s each on 16 vCPUs (AMD EPYC, Intel Xeon).", "rev-vdW-DF2 single point on a slab, with a search for lower electronic states, 3 runs (76 to 87 atoms): 26 to 1,473 s each on 16 vCPUs (AMD EPYC, Intel Xeon).", "r²SCAN+rVV10 single point on a slab, with a search for lower electronic states, 2 runs (76 to 87 atoms): 201 to 662 s each on 16 vCPUs (AMD EPYC, Intel Xeon).", "optB88-vdW single point on a slab, with a search for lower electronic states, 2 runs (76 to 87 atoms): 106 to 111 s each on 16 vCPUs (AMD EPYC).", "RPBE single point on a slab, with a search for lower electronic states, 2 runs (76 to 87 atoms): 88 to 123 s each on 16 vCPUs (Intel Xeon).", "rev-vdW-DF2 force constants of an adsorbate by finite differences in the DFT code, 2 runs (87 atoms): 867 to 1,209 s each on 16 vCPUs (AMD EPYC, Intel Xeon)."]}